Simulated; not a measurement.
{"formula": "SrAu2Sn2", "space_group": "P4/nmm", "property": "optical response and colour of a metal", "method": {"name": "r²SCAN", "program": "dft", "known_error": "In our tests on 21 metals, its reflectance near 633 nm missed the measured one by 4 percentage points in the median, but by 19 to 28 in copper, TiN and AuAl₂, and in an earlier test by 38 in VN."}, "notes": ["The spectrum is that of independent particles, without local fields or spin–orbit coupling. The free electrons' damping isn't calculated, but taken as 0.1 eV. The transitions between bands are smeared by 0.1 eV, and their lifetimes, which would smooth peaks and dips, are left out.", "A reflectance is a flat surface's at normal incidence, and the colour is that of its mirror reflection in daylight. They and ε are means over polarisations. The film is free-standing and has that mean ε, and the sunlight is AM1.5G. The sphere is far smaller than the wavelength, and a value for a range is a mean over photon energy. The dip is the lowest clear local minimum from 390 to 750 nm, and its place is only rough.", "r²SCAN puts the filled d bands of Au too high, so any transitions from them begin too low, in a true metal by some tenths of an eV.", "The lowest plasmon is taken as the first energy at which ε₁ rises through zero with an ε₂ under 2, or under 5 if that zero is sharp. The strongest peak of energy loss can lie far higher. Over 8 eV ε₁ often grazes zero, so the plasmon can be many eV wide, and another zero could have counted. Its energy hasn't been tested against measurement."], "structure": {"origin_choice": 2, "cell": {"a": 4.723, "c": 11.295}, "sites": [["Sr", "2c", 0.25, 0.25, 0.2379], ["Au", "2a", 0.75, 0.25, 0], ["Au", "2c", 0.25, 0.25, 0.6355], ["Sn", "2b", 0.75, 0.25, 0.5], ["Sn", "2c", 0.25, 0.25, 0.8729]], "relaxed_in": "r²SCAN", "starting_structure": "a calculated one from the Materials Project"}, "values": {"unscreened_plasma_energy_of_free_electrons_eV": 5.24, "least_unscreened_plasma_energy_over_polarisations_eV": 4.44, "polarisation_of_plasmon_and_onset": "across c", "lowest_plasmon_eV": 11.9, "interband_onset_eV": null, "reflectance_percent": {"450 nm": 47, "550 nm": 50, "633 nm": 57, "650 nm": 58}, "permittivity_at_633_nm": {"ε1": -5.8, "ε2": 14}, "dip_in_reflectance": {"wavelength_nm": 460, "reflectance_percent": 47}, "interband_ε2": {"0.5 eV": 73, "0.75 eV": 32, "1 eV": 20, "1.25 eV": 24, "1.5 eV": 16, "2 eV": 14, "3 eV": 12, "5 eV": 5.4}, "plasmonic_quality_−ε1/ε2_at_633_nm": 0.4, "colour_CIELAB": {"L*": 77, "a*": 4, "b*": 4, "C*": 5}, "sunlight_absorbed_by_an_opaque_piece_percent": 37, "daylight_through_a_10_nm_film_percent": 35, "width_of_hyperbolic_range_eV": 0.0, "absorption_of_a_small_sphere_in_water_um2_per_um3": {"400 to 700 nm": 21, "700 to 1350 nm": 6.3}, "mean_interband_ε2_from_800_to_2500_nm": 29}, "ground_state": {"method": "r²SCAN", "program": "dft", "energy_above_hull_meV_per_atom": 0, "magnetic_order": "none"}, "notes_on_the_results": {"notes": ["The free electrons' plasma energy is 5.24 eV (5.6 across c and 4.4 along c). The plasmon is given for light polarised across c, where the crystal conducts best. With the transitions between bands, the lowest plasmon lies at 11.90 eV, where that polarisation's ε₁ rises through zero and ε₂, with the free electrons' part, is 0.92.", "For light polarised across c, the ε₂ of the transitions between bands is already over 1 at 0.3 eV, the lowest energy that is looked at, so no onset is given. A clear window, in which it stays under 1 just above the plasmon, is looked for only where the plasmon lies under 5 eV.", "At 633 nm, by axis, ε is −6.9 + 18i across c and −3.6 + 7.6i along c. Depending on the polarisation, it reflects 61% across c and 50% along c, a contrast of 10 points by the unrounded values.", "The absorption of a small sphere of it in water has no strong, clear peak between 0.5 and 5 eV, but rises to 88 μm² per μm³ by 5 eV. The sphere's plasmon needs ε₁ near −3.5 and a small ε₂.", "From 2.16 eV to 3.04 eV, ε₁ is negative for one polarisation and positive for another. But to count as hyperbolic it has to be larger in size than ε₂ in both, and no such range is 0.05 eV wide. Within that stretch it comes nearest at 2.38 eV, where ε is −5.6 + 12i across c and 4.1 + 8.6i along c."]}, "run_times": {"this_property": ["r²SCAN single point with independent-particle optics (10 atoms, 256 k-points, 80 empty bands): 23 min on 4 vCPUs (AMD EPYC)."]}}